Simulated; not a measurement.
{"material": "Sn(100) on Hf-ended SrHfO₃(010) (orthorhombic perovskite structure)", "family": "metal films on oxides and halides", "design": {"metal": "Sn(100)", "substrate": "SrHfO3(010):Hf"}, "interface": "Sn(100) on Hf-ended SrHfO₃(010) (orthorhombic perovskite structure)", "metal_structure": "β-tin", "model": "A clean film on a clean face, at 0 K. It is strained to a common cell with at least six of its atoms to a layer, and never to a smaller one or a multiple of that, even where the two lattices match, so it usually meets the face at many different sites. The work of adhesion is the work to part them, or twice the metal's surface energy if that is less. The contact angle follows from it by the Young–Dupré equation.", "method": "r²SCAN+rVV10 with PAW at 450 eV, in the DFT code. The learned potential PET-MAD searched for the face's reconstruction and the film's placing, and DFT relaxed the lowest that it found, with the ceramic's lower half held and the film's outer layers rigid. There is no dipole correction. Each material's crystal and surface energy, and an insulator's band edges, were calculated once beforehand, and aren't among this design's timed runs.", "check_against_measurements": {"summary": "The work of adhesion was compared with published wetting, mostly read at second hand (Harding 1970, Ogino 1973, Li 1992, Gladkikh 2015, and others). Nearly all is of liquid drops, whose works were divided by 0.78, the median ratio of the liquids' measured tensions to the calculated surface energies. On 46 pairs, changes were 0.73 J/m² off, against 0.84 for predicting none, but changes of substrate alone were no better than predicting none, and Fe, Co and Ni on silica came out about 1 J/m² too low. So the least change is supported only for a change of metal. A single contact angle, fitted to all pairs, does better, at 0.60. Pairs that reacted in the laboratory were left out, though some are allowed here, such as Ti on MgO. The angle was not scored, and the height and the barrier are unchecked. Three pairs that were found later, on Y₂O₃ and BaTiO₃, were missed by 0.4 to 0.6 J/m², and leave those figures nearly as they are. Only 16 of the listed crystals were compared, so the rest are unchecked, as are films of Sb, Bi and compounds.", "properties": {"work of adhesion": {"bar": "missed, with an error in a change of 0.73 J/m² where at most 0.45 was allowed, and 73% of signs right where 80% were needed", "least_change_taken_as_resolved": "0.8 J/m²"}}, "failed": {"a work of adhesion's change between two substrates": "an error in a change of 0.68 J/m², against a bar of 0.45 and 0.60 for predicting no change"}}, "warnings": ["This face's ending names its highest atoms, or an ionic crystal's highest cation, which needn't make up its whole outer plane."], "work_of_adhesion_J_per_m2": 0.7, "work_to_part_J_per_m2": 0.7, "work_to_part_before_sides_relax_J_per_m2": 0.94, "work_to_part_by_PET_MAD_J_per_m2": 0.37, "given_back_as_sides_relax_J_per_m2": {"film": 0.06, "ceramic": 0.18}, "contact_angle_degrees": 80, "metal_surface_energy_J_per_m2": 0.59, "ceramic_surface_energy_mean_of_both_faces_J_per_m2": 1.52, "first_layer_above_highest_ceramic_atom_angstrom": 2.35, "first_layer_to_nearest_ceramic_atom": {"Sn–Sr": {"least_angstrom": 4.89, "mean_angstrom": 5.1, "film_atoms": 14, "film_atoms_near_the_least": 12, "near_means_within_angstrom": 0.35}, "Sn–O": {"least_angstrom": 2.24, "mean_angstrom": 3.02, "film_atoms": 14, "film_atoms_near_the_least": 4, "near_means_within_angstrom": 0.35}, "Sn–Hf": {"least_angstrom": 3.29, "mean_angstrom": 3.41, "film_atoms": 14, "film_atoms_near_the_least": 14, "near_means_within_angstrom": 0.35}}, "in_the_top_angstrom_of_a_cell_of_the_bare_face": "4 O and 2 Hf", "area_angstrom2": 133.1, "film_principal_strains": [0.0421, -0.0147], "angle_as_laid_between_film_shortest_in_plane_bond_and_face_shortest_repeat_degrees": 15.9, "k_mesh": [5, 1, 1], "electron_barrier_with_HSE06_edges_eV": 2.3, "ceramic_HSE06_gap_on_its_mesh_eV": 5.88, "barrier_range_over_the_middle_atoms_eV": 0.43, "barrier_definition": "The bulk's HSE06 conduction edge, lined up on the electrostatic potential at the slab's middle atoms, less the slab's r²SCAN+rVV10 Fermi level. The range is the span of those atoms' line-ups. That span is between single sites of a thin, relaxed slab, and isn't the mean's error. In 173 test designs the innermost atoms alone moved the mean by at most about 0.25 eV.", "bulk_HSE06_and_r2SCAN_edges_seconds_on_16_CPUs": 79, "crystals": ["SrHfO₃ is indexed in Pnma, with a = 5.781 Å, b = 8.139 Å, c = 5.754 Å, as DFT relaxed it. It started from the Materials Project's entry mp-3378, which PET-MAD relaxed first."], "structure_relaxed_by_PET_MAD": {"cell_angstrom": [[0.0, 5.781, 0.0], [-23.015, 0.0, 0.0], [0.0, 0.0, 28.837]], "elements": ["Sr", "Sr", "Sr", "Sr", "Sr", "Sr", "Sr", "Sr", "O", "O", "O", "O", "O", "O", "O", "O", "O", "O", "O", "O", "O", "O", "O", "O", "Hf", "Hf", "Hf", "Hf", "Hf", "Hf", "Hf", "Hf", "O", "O", "O", "O", "O", "O", "O", "O", "Sr", "Sr", "Sr", "Sr", "Sr", "Sr", "Sr", "Sr", "O", "O", "O", "O", "O", "O", "O", "O", "O", "O", "O", "O", "O", "O", "O", "O", "Hf", "Hf", "Hf", "Hf", "Hf", "Hf", "Hf", "Hf", "O", "O", "O", "O", "O", "O", "O", "O", "Sn", "Sn", "Sn", "Sn", "Sn", "Sn", "Sn", "Sn", "Sn", "Sn", "Sn", "Sn", "Sn", "Sn", "Sn", "Sn", "Sn", "Sn", "Sn", "Sn", "Sn", "Sn", "Sn", "Sn", "Sn", "Sn", "Sn", "Sn", "Sn", "Sn", "Sn", "Sn", "Sn", "Sn", "Sn", "Sn", "Sn", "Sn", "Sn", "Sn", "Sn", "Sn", "Sn", "Sn", "Sn", "Sn", "Sn", "Sn", "Sn", "Sn", "Sn", "Sn", "Sn", "Sn", "Sn", "Sn"], "positions_angstrom": [[-17.36, 5.559, 5.641], [-11.607, 5.559, 5.641], [-5.853, 5.559, 5.641], [-0.099, 5.559, 5.641], [-14.285, 2.668, 5.642], [-8.531, 2.668, 5.642], [-2.777, 2.668, 5.642], [-20.039, 2.668, 5.642], [-11.89, 3.041, 5.5], [-6.136, 3.041, 5.5], [-0.382, 3.041, 5.5], [-17.644, 3.041, 5.5], [-14.002, 0.15, 5.5], [-8.248, 0.15, 5.5], [-2.494, 0.15, 5.5], [-19.755, 0.15, 5.5], [-15.596, 4.096, 7.228], [-9.842, 4.096, 7.228], [-4.088, 4.096, 7.228], [-21.35, 4.096, 7.228], [-16.049, 1.206, 7.228], [-10.296, 1.206, 7.228], [-4.542, 1.206, 7.228], [-21.803, 1.206, 7.228], [-14.391, 5.756, 7.483], [-8.638, 5.756, 7.483], [-2.884, 5.756, 7.483], [-20.145, 5.756, 7.483], [-17.254, 2.865, 7.483], [-11.5, 2.865, 7.483], [-5.747, 2.865, 7.483], [-23.008, 2.865, 7.483], [-12.758, 4.524, 7.822], [-7.004, 4.524, 7.822], [-1.251, 4.524, 7.822], [-18.512, 4.524, 7.822], [-13.134, 1.633, 7.822], [-7.38, 1.633, 7.822], [-1.626, 1.633, 7.822], [-18.887, 1.633, 7.822], [-14.342, 2.923, 9.645], [-8.611, 2.95, 9.635], [-2.827, 2.98, 9.655], [-20.124, 2.955, 9.628], [-11.554, 0.088, 9.655], [-5.768, 0.054, 9.636], [-0.038, 0.035, 9.643], [-17.27, 0.064, 9.628], [-14.746, 5.942, 9.593], [-9.025, 5.929, 9.571], [-3.245, 5.602, 9.6], [-20.547, 5.579, 9.566], [-16.849, 2.689, 9.566], [-11.134, 2.714, 9.6], [-5.357, 3.046, 9.571], [-22.649, 3.048, 9.592], [-12.972, 1.482, 11.322], [-7.21, 1.513, 11.194], [-1.445, 1.482, 11.23], [-18.712, 1.44, 11.186], [-12.936, 4.372, 11.229], [-7.17, 4.405, 11.207], [-1.405, 4.376, 11.319], [-18.684, 4.332, 11.185], [-17.265, 2.93, 11.506], [-11.508, 2.947, 11.552], [-5.754, 2.894, 11.518], [-22.998, 2.884, 11.554], [-14.401, -0.007, 11.556], [-8.628, 0.006, 11.519], [-2.874, 0.056, 11.552], [-20.134, 0.042, 11.505], [-15.921, 1.374, 12.132], [-10.025, 1.509, 12.109], [-4.299, 1.494, 11.511], [-21.609, 1.4, 11.487], [-15.789, 4.292, 11.484], [-10.083, 4.388, 11.521], [-4.346, 4.39, 12.11], [-21.469, 4.259, 12.132], [-22.977, 7.212, 14.571], [-26.3, 7.345, 14.573], [-29.592, 7.381, 14.525], [-32.909, 7.35, 14.306], [-36.082, 7.267, 14.602], [-39.283, 7.062, 14.299], [-42.652, 7.108, 14.508], [-24.294, 4.373, 14.603], [-27.469, 4.445, 14.307], [-30.78, 4.492, 14.526], [-34.07, 4.461, 14.571], [-37.393, 4.327, 14.567], [-40.728, 4.227, 14.51], [-44.109, 4.156, 14.294], [-21.43, 4.383, 17.536], [-24.797, 4.355, 17.487], [-28.015, 4.416, 17.545], [-31.34, 4.427, 17.412], [-34.611, 4.354, 17.463], [-37.915, 4.39, 17.441], [-41.21, 4.277, 17.398], [-22.448, 7.278, 17.444], [-25.754, 7.239, 17.462], [-29.024, 7.316, 17.41], [-32.351, 7.305, 17.547], [-35.57, 7.25, 17.488], [-38.936, 7.273, 17.539], [-42.172, 7.168, 17.398], [-23.198, 7.259, 20.404], [-26.485, 7.259, 20.404], [-29.773, 7.259, 20.404], [-33.061, 7.259, 20.404], [-36.349, 7.259, 20.404], [-39.637, 7.259, 20.404], [-42.924, 7.259, 20.404], [-24.02, 4.369, 20.404], [-27.307, 4.369, 20.404], [-30.595, 4.369, 20.404], [-33.883, 4.369, 20.404], [-37.171, 4.369, 20.404], [-40.459, 4.369, 20.404], [-43.746, 4.369, 20.404], [-21.554, 4.369, 23.337], [-24.841, 4.369, 23.337], [-28.129, 4.369, 23.337], [-31.417, 4.369, 23.337], [-34.705, 4.369, 23.337], [-37.993, 4.369, 23.337], [-41.281, 4.369, 23.337], [-22.376, 7.259, 23.337], [-25.663, 7.259, 23.337], [-28.951, 7.259, 23.337], [-32.239, 7.259, 23.337], [-35.527, 7.259, 23.337], [-38.815, 7.259, 23.337], [-42.103, 7.259, 23.337]]}, "structure_relaxed_by_DFT": {"cell_angstrom": [[0.0, 5.781, 0.0], [-23.015, 0.0, 0.0], [0.0, 0.0, 28.837]], "elements": ["Sr", "Sr", "Sr", "Sr", "Sr", "Sr", "Sr", "Sr", "O", "O", "O", "O", "O", "O", "O", "O", "O", "O", "O", "O", "O", "O", "O", "O", "Hf", "Hf", "Hf", "Hf", "Hf", "Hf", "Hf", "Hf", "O", "O", "O", "O", "O", "O", "O", "O", "Sr", "Sr", "Sr", "Sr", "Sr", "Sr", "Sr", "Sr", "O", "O", "O", "O", "O", "O", "O", "O", "O", "O", "O", "O", "O", "O", "O", "O", "Hf", "Hf", "Hf", "Hf", "Hf", "Hf", "Hf", "Hf", "O", "O", "O", "O", "O", "O", "O", "O", "Sn", "Sn", "Sn", "Sn", "Sn", "Sn", "Sn", "Sn", "Sn", "Sn", "Sn", "Sn", "Sn", "Sn", "Sn", "Sn", "Sn", "Sn", "Sn", "Sn", "Sn", "Sn", "Sn", "Sn", "Sn", "Sn", "Sn", "Sn", "Sn", "Sn", "Sn", "Sn", "Sn", "Sn", "Sn", "Sn", "Sn", "Sn", "Sn", "Sn", "Sn", "Sn", "Sn", "Sn", "Sn", "Sn", "Sn", "Sn", "Sn", "Sn", "Sn", "Sn", "Sn", "Sn", "Sn", "Sn"], "positions_angstrom": [[-17.36, 5.559, 5.641], [-11.607, 5.559, 5.641], [-5.853, 5.559, 5.641], [-0.099, 5.559, 5.641], [-14.285, 2.668, 5.642], [-8.531, 2.668, 5.642], [-2.777, 2.668, 5.642], [-20.039, 2.668, 5.642], [-11.89, 3.041, 5.5], [-6.136, 3.041, 5.5], [-0.382, 3.041, 5.5], [-17.644, 3.041, 5.5], [-14.002, 0.15, 5.5], [-8.248, 0.15, 5.5], [-2.494, 0.15, 5.5], [-19.755, 0.15, 5.5], [-15.596, 4.096, 7.228], [-9.842, 4.096, 7.228], [-4.088, 4.096, 7.228], [-21.35, 4.096, 7.228], [-16.049, 1.206, 7.228], [-10.296, 1.206, 7.228], [-4.542, 1.206, 7.228], [-21.803, 1.206, 7.228], [-14.391, 5.756, 7.483], [-8.638, 5.756, 7.483], [-2.884, 5.756, 7.483], [-20.145, 5.756, 7.483], [-17.254, 2.865, 7.483], [-11.5, 2.865, 7.483], [-5.747, 2.865, 7.483], [-23.008, 2.865, 7.483], [-12.758, 4.524, 7.822], [-7.004, 4.524, 7.822], [-1.251, 4.524, 7.822], [-18.512, 4.524, 7.822], [-13.134, 1.633, 7.822], [-7.38, 1.633, 7.822], [-1.626, 1.633, 7.822], [-18.887, 1.633, 7.822], [-14.339, 2.946, 9.632], [-8.61, 2.968, 9.624], [-2.831, 2.986, 9.649], [-20.13, 2.957, 9.62], [-11.558, 0.097, 9.649], [-5.772, 0.066, 9.628], [-0.047, 0.057, 9.632], [-17.27, 0.066, 9.621], [-14.743, 5.938, 9.581], [-9.023, 5.926, 9.562], [-3.247, 5.62, 9.588], [-20.561, 5.59, 9.554], [-16.84, 2.699, 9.554], [-11.136, 2.732, 9.59], [-5.365, 3.055, 9.563], [-22.656, 3.044, 9.581], [-12.977, 1.501, 11.293], [-7.213, 1.525, 11.186], [-1.449, 1.497, 11.236], [-18.714, 1.447, 11.169], [-12.939, 4.386, 11.234], [-7.177, 4.413, 11.207], [-1.405, 4.392, 11.29], [-18.687, 4.338, 11.169], [-17.263, 2.936, 11.481], [-11.506, 2.957, 11.536], [-5.755, 2.906, 11.502], [-22.995, 2.903, 11.539], [-14.406, 0.013, 11.54], [-8.631, 0.023, 11.502], [-2.879, 0.062, 11.536], [-20.138, 0.045, 11.481], [-15.922, 1.39, 12.104], [-10.036, 1.515, 12.07], [-4.314, 1.493, 11.486], [-21.599, 1.423, 11.471], [-15.805, 4.317, 11.467], [-10.082, 4.399, 11.496], [-4.34, 4.391, 12.069], [-21.475, 4.277, 12.102], [-22.99, 7.18, 14.527], [-26.269, 7.362, 14.51], [-29.555, 7.281, 14.484], [-32.964, 7.363, 14.312], [-36.158, 7.248, 14.597], [-39.41, 7.049, 14.292], [-42.718, 7.113, 14.477], [-24.236, 4.354, 14.594], [-27.437, 4.461, 14.31], [-30.836, 4.392, 14.488], [-34.115, 4.48, 14.51], [-37.394, 4.297, 14.522], [-40.668, 4.231, 14.478], [-44.0, 4.15, 14.288], [-21.464, 4.383, 17.425], [-24.818, 4.358, 17.446], [-28.041, 4.376, 17.459], [-31.323, 4.388, 17.374], [-34.594, 4.354, 17.399], [-37.878, 4.389, 17.392], [-41.217, 4.303, 17.352], [-22.501, 7.279, 17.395], [-25.786, 7.244, 17.396], [-29.062, 7.276, 17.37], [-32.339, 7.268, 17.456], [-35.562, 7.249, 17.447], [-38.912, 7.274, 17.426], [-42.177, 7.194, 17.352], [-23.2, 7.256, 20.34], [-26.488, 7.256, 20.34], [-29.776, 7.256, 20.34], [-33.064, 7.256, 20.34], [-36.352, 7.256, 20.34], [-39.64, 7.256, 20.34], [-42.927, 7.256, 20.34], [-24.022, 4.366, 20.34], [-27.31, 4.366, 20.34], [-30.598, 4.366, 20.34], [-33.886, 4.366, 20.34], [-37.174, 4.366, 20.34], [-40.462, 4.366, 20.34], [-43.749, 4.366, 20.34], [-21.556, 4.366, 23.274], [-24.844, 4.366, 23.274], [-28.132, 4.366, 23.274], [-31.42, 4.366, 23.274], [-34.708, 4.366, 23.274], [-37.996, 4.366, 23.274], [-41.284, 4.366, 23.274], [-22.378, 7.256, 23.274], [-25.666, 7.256, 23.274], [-28.954, 7.256, 23.274], [-32.242, 7.256, 23.274], [-35.53, 7.256, 23.274], [-38.818, 7.256, 23.274], [-42.106, 7.256, 23.274]]}, "notes_on_the_results": {"warnings": ["The ceramic's top, from which the height is taken, is at its highest O, and 0.32 Å above the bare face's. Of the atoms in its outer 1 Å, 4 of 16 O have risen by 0.29 to 0.32 Å and 8 of 16 O have sunk by 0.11 to 0.31 Å. The rest have kept their heights within 0.1 Å."]}, "run_times": ["search of a film's placings with PET-MAD (136 atoms): 140 s on 16 vCPUs (AMD EPYC).", "r²SCAN+rVV10 relaxation of a slab, 5 runs (56 to 136 atoms): 95 to 544 s each on 16 vCPUs (AMD EPYC, Intel Xeon).", "r²SCAN+rVV10 levels of a slab (136 atoms): 120 s on 16 vCPUs (AMD EPYC)."]}